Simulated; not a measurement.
{"formula": "Zr2PtAl3", "space_group": "R-3m", "property": "optical response and colour of a metal", "method": {"name": "r²SCAN", "program": "dft", "known_error": "In our tests on 21 metals, its reflectance near 633 nm missed the measured one by 4 percentage points in the median, but by 19 to 28 in copper, TiN and AuAl₂, and in an earlier test by 38 in VN."}, "notes": ["The spectrum is that of independent particles, without local fields or spin–orbit coupling. The free electrons' damping isn't calculated, but taken as 0.1 eV. The transitions between bands are smeared by 0.1 eV, and their lifetimes, which would smooth peaks and dips, are left out.", "A reflectance is a flat surface's at normal incidence, and the colour is that of its mirror reflection in daylight. They and ε are means over polarisations. The film is free-standing and has that mean ε, and the sunlight is AM1.5G. The sphere is far smaller than the wavelength, and a value for a range is a mean over photon energy.", "These are the figures of the magnetic order that is given, and can change much with that order. The plasma energy and colour can be far off if the moments are false.", "The lowest plasmon is taken as the first energy at which ε₁ rises through zero with an ε₂ under 2, or under 5 if that zero is sharp. The strongest peak of energy loss can lie far higher. Over 8 eV ε₁ often grazes zero, so the plasmon can be many eV wide, and another zero could have counted. Its energy hasn't been tested against measurement."], "caution": "The crystal's structure or ground state is in some doubt; see the notes after the results.", "values": {"unscreened_plasma_energy_of_free_electrons_eV": 2.18, "least_unscreened_plasma_energy_over_polarisations_eV": 1.8, "polarisation_of_plasmon_and_onset": "across c", "lowest_plasmon_eV": 16.46, "interband_onset_eV": null, "reflectance_percent": {"450 nm": 47, "550 nm": 55, "633 nm": 54, "650 nm": 56}, "permittivity_at_633_nm": {"ε1": -0.81, "ε2": 20}, "interband_ε2": {"0.5 eV": 92, "0.75 eV": 52, "1 eV": 36, "1.25 eV": 28, "1.5 eV": 28, "2 eV": 19, "3 eV": 12, "5 eV": 13}, "plasmonic_quality_−ε1/ε2_at_633_nm": 0.04, "colour_CIELAB": {"L*": 78, "a*": -2, "b*": 6, "C*": 6}, "sunlight_absorbed_by_an_opaque_piece_percent": 43, "daylight_through_a_10_nm_film_percent": 24, "width_of_hyperbolic_range_eV": 0.0, "absorption_of_a_small_sphere_in_water_um2_per_um3": {"400 to 700 nm": 17, "700 to 1350 nm": 4.9}, "mean_interband_ε2_from_800_to_2500_nm": 41}, "structure": {"cell": {"a": 5.313, "c": 12.693}, "sites": [["Zr", "6c", 0, 0, 0.3742], ["Pt", "3a", 0, 0, 0], ["Al", "9d", 0.5, 0, 0.5]], "relaxed_in": "r²SCAN", "starting_structure": "a calculated one from the Alexandria database"}, "ground_state": {"method": "r²SCAN", "program": "dft", "energy_above_hull_meV_per_atom": 0, "magnetic_order": "antiferromagnetic"}, "notes_on_the_results": {"notes": ["The DFT code found the electrons' ground state again for the spectrum, with its own PAW datasets, at the structure that an earlier build had relaxed. The spectrum's ε₁ includes, at each photon energy, the part from the empty bands above those that are summed, and from the atoms' cores where their datasets allow that.", "The free electrons' plasma energy is 2.18 eV (2.4 across c and 1.8 along c). The plasmon is given for light polarised across c, where the crystal conducts best. That polarisation's ε₁ first rises through zero at 0.18 eV, but with an ε₂ of 152 that is too damped to count as a plasmon. The lowest zero that is sharp, or has little loss, is the plasmon at 16.46 eV.", "Up to 8 eV, the mean ε₂ of the transitions between bands has a local peak of 13 at 5.0 eV. For light polarised across c, the ε₂ of the transitions between bands is already over 1 at 0.3 eV, the lowest energy that is looked at, so no onset is given. A clear window, in which it stays under 1 just above the plasmon, is looked for only where the plasmon lies under 5 eV.", "At 633 nm, by axis, ε is −2.9 + 19i across c and 3.3 + 20i along c. Depending on the polarisation, it reflects 56% across c and 51% along c, a contrast of 5 points.", "The absorption of a small sphere of it in water has no strong, clear peak between 0.5 and 5 eV, but rises to 35 μm² per μm³ by 5 eV. The sphere's plasmon needs ε₁ near −3.5 and a small ε₂.", "From 2.68 eV to 3.76 eV, ε₁ is negative for one polarisation and positive for another, and that is the widest of several such stretches. But to count as hyperbolic it has to be larger in size than ε₂ in both, and no such range is 0.05 eV wide. Within that stretch it comes nearest at 3.47 eV, where ε is 2.2 + 8.5i across c and −2.6 + 10i along c.", "ε₁ only grazes zero at the plasmon of 16.46 eV, so a small change in ε₁ would remove that crossing. At energies just above the plasmon it stays under 0.04, and it turns negative again at 17.07 eV. Its widest positive stretch after that is from 17.43 eV to the spectrum's end, at 24.00 eV.", "The remaining notes are on the crystal's structure and ground state.", "Only some starts reach its moments, and DFT often gives such a metal moments that the real one lacks, so this one's may not be real.", "A first run with spin–orbit coupling lost most or all of the spin moments, or their order. So the values with the coupling are from a repeat from larger moments, which ended with a free energy 2.3 meV per atom lower. The first runs, with the coupling and without it, were on the DFT code, and the repeats on 0.2.0."]}, "run_times": {"this_property": ["r²SCAN single point with independent-particle optics (12 atoms, 512 k-points, 93 empty bands, k·p interpolation between the k-points, spin-polarised): 2.4 min on 16 vCPUs (Intel Xeon)."]}}